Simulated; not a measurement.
{"formula": "TiCl3", "space_group": "C2/c", "property": "magnetic ground state among collinear orders", "method": {"name": "r²SCAN+U+rVV10 (U = 1.4 eV on Ti)", "program": "dft", "known_error": "On oxides and halides with a U in our tests, it told rightly whether a magnet has a net moment or is an antiferromagnet in 158 of 184, missed measured ordered moments by 0.3 μB on average, and gave an order to 10 of 11 that really have none. Its competing phases and elements may have used any of our builds. Put on one zero, their energies agreed within 0.13 meV per atom in nine of ten, but about one magnetic run in fifty ended in another state."}, "notes": ["The moments are spins alone, and a site's is that within a sphere whose radius is about 0.4 of its atom's shortest bond.", "A label such as Ti1 counts that element's sites, in the structure's order.", "In our tests on five chlorides and bromides, the gap in r²SCAN with a U was up to 1.5 eV too narrow.", "A U can give moments to a compound with one d electron that really has none, as it does the metal SrVO₃, and VO₂, whose ions really pair.", "With a U, an order of the d orbitals can distort a crystal far more than it really does."], "caution": "Some of these results are doubtful; see the notes after them.", "values": {"magnetic_order": "antiferromagnetic", "kind_of_order_is_decided_in_this_method": false, "net_moment_μB_per_formula_unit": 0.0, "site_moments_μB": {"Ti1": [0.82, -0.82], "Ti2": [0.82, -0.82]}, "list_of_orders": [{"order": "the ground state's order (spins opposed in all of the Ti1–Ti2 pairs at 3.55 Å, none at 3.61 Å, none of the Ti1–Ti1 pairs at 5.81 Å and all of the Ti2–Ti2 pairs at 6.76 Å)", "energy_meV_per_magnetic_atom": -0.9}, {"order": "spins opposed in all of the Ti1–Ti2 pairs at 3.55 Å, none at 3.61 Å, half of the Ti1–Ti1 pairs at 5.81 Å and half of the Ti2–Ti2 pairs at 6.76 Å", "energy_meV_per_magnetic_atom": -0.8}, {"order": "spins opposed in all of the Ti1–Ti2 pairs at 3.55 Å, none at 3.61 Å, all of the Ti1–Ti1 pairs at 5.81 Å and none of the Ti2–Ti2 pairs at 6.76 Å", "energy_meV_per_magnetic_atom": -0.8}, {"order": "parallel spins", "energy_meV_per_magnetic_atom": 0}]}, "structure": {"cell": {"a": 6.107, "b": 10.847, "c": 11.642, "beta": 90.56}, "sites": [["Ti", "4e", 0, 0.0062, 0.25], ["Ti", "4e", 0, 0.328, 0.25], ["Cl", "8f", 0.149, 0.1673, 0.1291], ["Cl", "8f", 0.181, 0.1564, 0.6315], ["Cl", "8f", 0.1806, 0.4907, 0.1317]], "relaxed_in": "r²SCAN+U+rVV10 (U = 1.4 eV on Ti)", "starting_structure": "a measured one from the Crystallography Open Database"}, "ground_state": {"method": "r²SCAN+U+rVV10", "program": "dft", "energy_above_hull_meV_per_atom": 0}, "notes_on_the_results": {"notes": ["By their coarse meshes of k-points, the list's energies can be several meV off.", "The crystal's relaxation began in space group P-31c with 16 atoms in the primitive cell, and didn't keep that symmetry.", "The magnetic order is undecided, since the lowest states are too close to rank with confidence. One of them has a net moment of 0.5 μB per formula unit, and the values are for another. Spins are opposed in all of the Ti1–Ti2 pairs at 3.49 Å and in none at 3.61 Å. The spins form (010) layers 1.7 to 1.9 Å apart, three up and three down.", "This is the lowest state found from 23 collinear starts. The list's distances and energies, per Ti, are from rougher runs with fewer k-points, on the structure relaxed from parallel spins. With the two compared states relaxed and with the full k-points, this state lies 3.9 meV per Ti below parallel spins. In the rougher runs, an opposed order at 0.0 meV per Ti has a gap in r²SCAN+U+rVV10 that is 0.26 eV wider than parallel spins'. The list leaves out further states, from −0.3 up.", "The electrons with a U may settle in several states, and this is the lowest that a search found in this cell. The orbitals with a U have less symmetry than the starting structure, and the atoms were free to follow. A run that starts from free atoms' orbitals, with high parallel spins, ends instead in another insulating state. That lies 4 meV per atom above the lowest state that a search of the orbitals finds, with both on a starting guess that a learned potential had relaxed and DFT hadn't."]}}